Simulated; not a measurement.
{"formula": "Bi2ZnS4", "space_group": "C2/m", "property": "relaxed structure and formation energy", "method": {"name": "r²SCAN", "program": "dft", "known_error": "On compounds other than oxides and halides in our tests, it missed measured formation enthalpies by 0.06 eV per atom and volumes by 1.6% on average. Its competing phases and elements may have used any of our builds. Put on one zero, their energies agreed within 0.13 meV per atom in nine of ten, but about one magnetic run in fifty ended in another state."}, "notes": ["A learned potential took the relaxation's first steps, and DFT finished it. No distortion of lower symmetry was looked for, except any that an order of spins or orbitals brings, so the crystal may be unstable against one.", "The values with spin–orbit coupling rest on a further run, with no atom moved. All the others leave it out. In our tests on four compounds of Pb, formation energies lay 0.12 eV per atom below measured enthalpies on average without the coupling, and 0.03 below with it.", "The hull is built from a list of measured and predicted phases of these elements, in the same method. Most of those were relaxed by a learned potential and then loosely by DFT, which in a few left the potential's cell as it was.", "Without spin–orbit coupling, which lowers free atoms of Tl, Pb, Bi and Po, the cohesive energy is too high.", "A label such as Bi1 counts that element's sites, in the structure's order.", "Our list of phases has no other structure of this formula, so none was compared.", "Without spin–orbit coupling, the gap in r²SCAN of a compound of Pb, Bi or Po can be far wider than the real one, as it is in PbTe and Bi₂Te₃.", "With spin–orbit coupling a gap in r²SCAN is usually too narrow, so it needn't be nearer the real one than the gap without."], "structure": {"cell": {"a": 12.78, "b": 3.99, "c": 14.508, "beta": 115.72}, "sites": [["Bi", "4i", 0.2229, 0, 0.3714], ["Bi", "4i", 0.3514, 0, 0.136], ["Zn", "2a", 0, 0, 0], ["Zn", "2c", 0, 0, 0.5], ["S", "4i", 0.0097, 0, 0.1622], ["S", "4i", 0.153, 0, 0.6661], ["S", "4i", 0.335, 0, 0.9515], ["S", "4i", 0.3935, 0, 0.5573]], "relaxed_in": "r²SCAN", "before_relaxation": {"source": "a calculated one from the Open Quantum Materials Database", "space_group": "C2/m", "cell": {"a": 13.015, "b": 4.026, "c": 14.365, "beta": 116.46}, "sites": [["Bi", "4i", 0.2219, 0, 0.3709], ["Bi", "4i", 0.3506, 0, 0.1375], ["Zn", "2a", 0, 0, 0], ["Zn", "2c", 0, 0, 0.5], ["S", "4i", 0.0084, 0, 0.1631], ["S", "4i", 0.1522, 0, 0.6663], ["S", "4i", 0.3311, 0, 0.9478], ["S", "4i", 0.3927, 0, 0.5633]]}}, "values": {"formation_energy_eV_per_atom": -0.518, "energy_above_hull_meV_per_atom": 68, "cohesive_energy_eV_per_atom": 3.07, "band_gap_eV": 1.66, "gap_is_direct": false, "least_direct_gap_eV": 1.79, "density_g_per_cm3": 6.09, "volume_Å3_per_atom": 23.8, "magnetic_order": "none", "formation_energy_with_spin_orbit_eV_per_atom": -0.427, "band_gap_with_spin_orbit_eV": 1.23, "least_direct_gap_with_spin_orbit_eV": 1.35, "dimensions_of_bonding": 3, "is_polar": false, "nearest_neighbours_Å": {"Zn–S": 2.3, "Bi–S": 2.59}, "neighbours": {"Bi1": "6 S at 2.63 to 3.08 Å [BiS₆ octahedron, uneven bonds, angles 85 to 98°]", "Bi2": "5 S (1 at 2.59, 2 at 2.75 and 2 at 2.94 Å) [2 more S at 3.52 Å]", "Zn1 and Zn2": "6 S (2 at 2.30 to 2.35 and 4 at 2.74 to 2.76 Å, the nearest two 180° apart) [ZnS₆ octahedron, uneven bonds, angles 86 to 94°]", "S1": "1 Zn at 2.30 Å and 3 Bi (2 at 2.75 and 1 at 3.08 Å)", "S2": "1 Zn at 2.35 Å and 2 Bi at 2.75 Å", "S3": "3 Bi (1 at 2.59 and 2 at 2.94 Å) and 2 Zn at 2.76 Å", "S4": "3 Bi (1 at 2.63 and 2 at 2.93 Å) and 2 Zn at 2.74 Å"}, "shortest_distances_of_other_pairs_Å": {"Bi–Zn": 3.78, "Bi–Bi": 3.99, "Zn–Zn": 3.99}, "lowest_mixture_of_other_formulas": [{"formula": "Bi2S3", "space_group": "Pnma", "share_of_atoms": 0.714, "formation_energy_eV_per_atom": -0.427, "structure_is_from": "the Materials Project"}, {"formula": "ZnS", "space_group": "F-43m", "share_of_atoms": 0.286, "formation_energy_eV_per_atom": -0.982, "structure_is_from": "the Materials Project"}], "energy_above_that_mixture_meV_per_atom": 68}, "notes_on_the_results": {"notes": ["Through its 6 S, Bi1 shares edges with 4 Bi and 3 Zn, and corners with 2 Bi (Bi–S–Bi 115°) and 3 Zn. Through its 5 S, Bi2 shares edges with 4 Bi and 3 Zn, and corners with 2 Bi (Bi–S–Bi 115°) and 2 Zn. Through its 6 S, Zn1 shares edges with 6 Bi and 2 Zn, and corners with 6 Bi. Through its 6 S, Zn2 shares edges with 6 Bi and 2 Zn, and corners with 4 Bi.", "The formation energy is relative to rhombohedral Bi, hcp Zn and orthorhombic S₈.", "The relaxed crystal is itself among the listed phases, one built by analogy with a form of Bi₂HgS₄.", "No moments survive from a start with parallel spins.", "The band gap is indirect, from a point near k = (0, 0.31, 0) to a point near k = (0.82, 0, 0). The least direct gap lies at a point near k = (0.76, 0, −0.05). Here k is in the reciprocal axes of the conventional cell."]}, "run_times": {"relaxation_and_ground_state": ["The learned potential PET-MAD, first guess at the structure, which DFT may not use (14 atoms): 10 s on 4 vCPUs (AMD EPYC).", "r²SCAN single point, 2 runs (14 atoms): 10 s (25 k-points) and 19 s (36 k-points, spin-polarised) on 4 vCPUs (AMD EPYC).", "r²SCAN relaxation, 2 runs (14 atoms): 10 s (36 k-points, 9 steps) and 11 s (144 k-points, 2 steps) on 16 vCPUs (AMD EPYC).", "r²SCAN single point with band energies, 3 runs (14 atoms, 36 k-points): from 10 s (bands at 39 k-points) to 12 s (bands at 99 k-points) on 16 vCPUs (AMD EPYC), summing to 33 s.", "r²SCAN single point with band energies (14 atoms, 36 k-points, bands at 10 k-points): 13 s on 4 vCPUs (AMD EPYC).", "r²SCAN+SOC single point with band energies, 2 runs (14 atoms, 25 k-points): 13 s (bands at 14 k-points) and 14 s (with a search for the band edges over many further k-points) on 16 vCPUs (AMD EPYC).", "Together these used 25 vCPU-minutes."]}}